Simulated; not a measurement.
{"formula": "CaRh2Zn2B", "space_group": "P4/mmm", "property": "electric field gradients and quadrupole couplings", "method": {"name": "r²SCAN", "program": "dft", "known_error": "In our tests on 74 crystals, 83 quadrupole couplings of various elements lay typically 10% from the measured ones, and within 25% four times in five, though small ones can be far off."}, "notes": ["The gradients are for atoms at rest. Vzz is the tensor's principal value of largest size. A coupling is the size of eQVzz/h, for the isotope's tabulated quadrupole moment Q (Stone, IAEA, INDC(NDS)-0833, 2021)."], "caution": "Some of these results are doubtful; see the notes after them.", "values": {"sites": {"Ca": {"Vzz_1e21_V_per_m2": -1.87, "asymmetry": 0.0, "isotope": "43Ca", "quadrupole_coupling_size_MHz": 1.84, "highest_NQR_line_MHz": 0.395}, "Rh": {"Vzz_1e21_V_per_m2": -3.94, "asymmetry": 0.96}, "Zn": {"Vzz_1e21_V_per_m2": -5.87, "asymmetry": 0.0, "isotope": "67Zn", "quadrupole_coupling_size_MHz": 17.3, "highest_NQR_line_MHz": 5.19}, "B": {"Vzz_1e21_V_per_m2": 1.71, "asymmetry": 0.0, "Vzz_axis": "along c", "isotope": "11B", "quadrupole_coupling_size_MHz": 1.68, "highest_NQR_line_MHz": 0.841}}}, "structure": {"cell": {"a": 4.112, "c": 5.589}, "sites": [["Ca", "1a", 0, 0, 0], ["Rh", "2e", 0, 0.5, 0.5], ["Zn", "2h", 0.5, 0.5, 0.2217], ["B", "1b", 0, 0, 0.5]], "relaxed_in": "r²SCAN", "starting_structure": "a calculated one from the Alexandria database"}, "ground_state": {"method": "r²SCAN", "program": "dft", "energy_above_hull_meV_per_atom": 39, "magnetic_order": "none"}, "notes_on_the_results": {"notes": ["By Löwdin's projections, B's p orbital along the axis of Vzz holds 0.75 electrons, and the two across it 0.93 each on average. These counts move charge from anions to cations, so they compare only between sites with like neighbours, and to about 0.03 electron. In our tests an imbalance of under 0.2 electron followed the gradient poorly.", "At Ca, Rh and Zn, a coarser mesh of k-points may change the gradient by up to a quarter, or by 0.04 × 10²¹ V/m² where it is small.", "Where the asymmetry is near 1, Vzz's sign and axis say little."]}, "run_times": {"this_property": ["r²SCAN single point with electric field gradients (6 atoms, 3,920 k-points): 12 s on 16 vCPUs (AMD EPYC).", "r²SCAN single point with electric field gradients (6 atoms, 1,936 k-points): 41 s on 4 vCPUs (Intel Xeon).", "r²SCAN single point (6 atoms, 864 k-points): 13 s on 4 vCPUs (AMD EPYC).", "Together these used 6.8 vCPU-minutes."]}}